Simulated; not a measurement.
{"material": "amorphous SiO₂/largely crystalline HfO₂ with an oxide layer of 75% Ti and 25% Be", "family": "dipole layers between amorphous silica and largely crystalline hafnia", "design": {"dopant": "Ti", "codopant": "Be", "share": 25}, "added_cations_1e14_per_cm2": {"Be": 1.81, "Ti": 5.44}, "method": "Learned potentials made this structure. NEP89 quenched the two films, and PET-MAD relaxed them, and then, with every mass set to 25 u, melted the middle of the stack at 5000 K, held it at 3200 K for 4.5 ps, cooled it to 1400 K in 9 ps and then to 100 K, and relaxed it. r²SCAN at 500 eV (PAW, Γ point, dipole correction) then relaxed it for up to 12 steps, towards 0.12 eV/Å. Atoms tagged 0 stayed where the potentials put them, and those tagged 2 moved as one body. The undoped stacks' and crystalline oxides' values were calculated beforehand in the DFT code, with the same PAW files. A threshold shift is the vacuum step of a blank, which is the same stack with a layer of HfO₂, less this stack's.", "check_against_measurements": "This method missed its check: for six elements, differences between mean shifts were 0.32 V off, where 0.25 was allowed and predicting no change gives 0.44. That supports a large change's direction, and not its size. The other quantities are unchecked. No measured shift was compared for Be. Measured with Ti alone, in other stacks: about +0.25 V for 1 nm of its oxide (Maeng et al., Applied Physics Letters 96, 082905, 2010).", "limits": "There is no silicon channel, gate metal or fixed charge, and the layer was put at the interface by hand. The potentials have no explicit long-range electrostatics. PET-MAD's energies favour large dipoles more than r²SCAN's do, so it probably exaggerates differences between layers. The slab's free faces can set its gap. The melt's height is fixed by an assumed volume for each oxide, which the added thickness mostly repeats.", "note": "This is one small glass. Its step scatters from glass to glass by 0.6 to 1.2 V, depending on the layer, so only the mean of many is a prediction. A state's shares are as the DFT code divides it among the atoms, and another division would give other shares.", "zero_of_the_shifts": "The blank only adds HfO₂ to HfO₂, which should shift nothing, yet its vacuum step lies 0.26 ± 0.05 V from that of the stack with no layer, for an unknown cause. So the zero of these shifts is unsure by about that much, and those from the blank were mostly more negative than the measured ones. This layer's mean shift is negative from the blank and positive from the stack with no layer, so the calculation doesn't show which way it moves a threshold.", "threshold_shift_of_all_cells_V": {"mean": -0.066, "standard_error": 0.066, "cells": 126, "mean_from_the_stack_with_no_layer": 0.199}, "r2SCAN": {"vacuum_step_hafnia_less_silica_eV": -1.587, "slab_gap_eV": 3.401, "highest_filled_state_shares": {"Si": 0.01, "O": 0.95, "Hf": 0.05, "Ti": 0.0, "Be": 0.0}, "lowest_empty_state_shares": {"Si": 0.0, "O": 0.2, "Hf": 0.02, "Ti": 0.77, "Be": 0.0}, "threshold_shift_V": -0.018, "largest_force_left_eV_per_angstrom": 0.111, "dopants": {"Be": {"effective_coordination_number": 3.88, "oxygen_bond_angstrom": 1.663, "share_of_its_oxygens_on_Si": 0.5, "share_of_its_oxygens_on_Hf": 0.5}, "Ti": {"effective_coordination_number": 4.05, "oxygen_bond_angstrom": 1.838, "share_of_its_oxygens_on_Si": 0.33, "share_of_its_oxygens_on_Hf": 0.33}}, "Si_O_Si_bridges": 42, "oxygens_on_one_Si": 12, "O_O_bonds": 0}, "structure_from_the_learned_potentials": {"cell_angstrom": [10.5, 10.5, 29.0], "elements": "Si Si O O Si O O Si O Si Si Si O O O O Si Si O O O O Si O O O O O Si O Si O O O O O Si O Si O Si O O O O O O O O O Si O Si Si Si Si O Si O O O O O Si Si O O O O O O Si O Hf O Hf O O O O O O O O O Hf O Hf Hf O O O O O O Hf Hf O Hf Hf O O O O O O Hf Hf O Hf Hf Hf O O Hf O Hf O O Hf O Hf O O Hf Hf O Hf O O O O O O Hf O O O O Hf O Hf O O O Ti Ti Ti O O Be O Be O Ti O Ti Ti O O O O O O O O", "tags": "0110000100011010001011010101101001010110101110000001011100011110110101012221211111212112122112121111211222211121222122222222121122211122112211111111111111111111111111", "positions_angstrom": [[4.136, 7.156, 6.53], [7.135, 8.413, 12.857], [7.661, 3.03, 11.498], [8.192, 3.64, 8.848], [0.783, 10.255, 6.182], [3.46, 0.611, 9.214], [5.888, 6.121, 8.748], [2.688, 6.62, 11.002], [10.328, 5.417, 8.126], [1.398, 2.364, 6.675], [1.23, 7.497, 6.101], [8.108, 6.587, 16.773], [7.635, 7.845, 11.41], [1.045, 3.868, 6.251], [2.952, 2.69, 10.491], [9.166, 0.664, 9.047], [3.33, 0.616, 7.606], [4.938, 7.411, 9.145], [0.363, 5.32, 13.836], [4.761, 0.127, 7.067], [2.594, 9.441, 14.326], [7.445, 5.5, 17.815], [5.347, 4.935, 7.726], [3.0, 0.42, 11.875], [4.253, 4.158, 8.635], [6.278, 7.175, 13.443], [7.31, 9.97, 7.283], [1.398, 6.726, 10.032], [8.898, 6.914, 10.994], [4.71, 5.647, 6.41], [8.617, 3.751, 10.404], [0.608, 2.029, 8.056], [0.932, 1.259, 5.546], [1.039, 0.83, 10.301], [3.703, 7.352, 8.088], [3.09, 5.083, 10.946], [5.804, 9.42, 7.351], [5.545, 1.825, 12.705], [10.124, 4.754, 15.208], [8.168, 1.87, 6.901], [10.416, 1.623, 9.469], [9.794, 10.191, 6.778], [8.384, 8.808, 13.829], [6.243, 9.759, 12.93], [2.113, 6.947, 12.503], [0.265, 6.257, 5.657], [1.03, 7.616, 7.73], [5.348, 8.243, 6.283], [2.071, 10.156, 7.2], [5.714, 8.797, 8.855], [7.937, 3.423, 7.274], [10.005, 2.899, 10.392], [8.584, 0.428, 7.525], [2.628, 1.118, 10.484], [3.928, 3.93, 10.233], [0.638, 6.805, 13.224], [6.418, 3.913, 7.098], [10.377, 4.962, 6.564], [2.784, 7.264, 5.673], [4.081, 7.405, 10.562], [10.02, 7.145, 12.117], [8.675, 5.311, 10.85], [9.238, 6.025, 15.757], [0.256, 6.779, 8.895], [5.648, 7.146, 14.926], [6.363, 4.049, 13.639], [2.973, 2.084, 6.977], [9.44, 7.436, 9.552], [0.846, 8.879, 5.33], [0.447, 7.873, 14.436], [8.918, 4.305, 6.32], [6.226, 3.235, 12.232], [3.719, 0.273, 23.605], [10.339, 7.271, 22.142], [6.205, 2.022, 21.842], [8.545, 5.622, 19.613], [6.202, 5.521, 21.849], [2.061, 5.476, 18.098], [4.818, 8.477, 15.222], [7.529, 3.764, 19.614], [5.311, 3.855, 11.06], [2.374, 0.302, 19.461], [0.954, 9.02, 21.85], [10.072, 5.436, 18.255], [0.951, 5.522, 21.855], [0.713, 7.167, 18.209], [4.686, 5.831, 15.048], [2.426, 2.022, 23.234], [5.96, 0.314, 18.066], [8.967, 3.77, 23.61], [8.928, 2.027, 21.646], [3.784, 3.592, 15.497], [10.056, 0.372, 19.949], [3.681, 2.029, 21.65], [7.454, 2.037, 17.753], [10.338, 3.771, 22.139], [3.487, 2.101, 19.51], [4.904, 0.298, 19.975], [0.796, 3.794, 18.359], [8.731, 1.993, 19.515], [6.204, 9.02, 21.847], [7.067, 10.415, 16.374], [10.067, 3.593, 20.007], [3.679, 9.019, 21.653], [3.717, 3.771, 23.608], [8.925, 5.52, 21.654], [2.425, 5.52, 23.239], [3.667, 8.998, 19.572], [4.723, 7.247, 20.008], [8.823, 8.858, 19.481], [2.424, 9.02, 23.237], [0.909, 0.457, 18.079], [8.967, 0.274, 23.6], [8.966, 7.271, 23.612], [7.674, 9.02, 23.235], [10.188, 7.242, 20.012], [10.342, 0.272, 22.133], [6.526, 3.77, 23.66], [3.676, 5.52, 21.652], [7.676, 2.022, 23.23], [3.716, 7.27, 23.607], [5.092, 0.272, 22.136], [6.528, 0.273, 23.66], [1.276, 3.77, 23.666], [3.566, 5.56, 19.554], [7.674, 5.52, 23.237], [4.58, 0.852, 15.272], [6.168, 3.822, 18.021], [1.279, 0.272, 23.66], [1.276, 7.273, 23.67], [6.526, 7.272, 23.662], [2.217, 2.339, 17.669], [7.578, 10.48, 19.245], [2.298, 7.542, 19.39], [5.088, 3.771, 22.135], [8.928, 9.017, 21.652], [4.842, 3.838, 19.927], [2.278, 3.732, 19.805], [0.954, 2.023, 21.847], [5.088, 7.269, 22.136], [2.325, 0.027, 16.665], [3.034, 5.338, 16.288], [7.622, 7.356, 19.918], [4.854, 2.047, 17.95], [7.429, 1.724, 14.61], [3.151, 1.853, 15.91], [3.27, 9.008, 15.997], [5.953, 0.695, 14.026], [4.512, 9.374, 17.76], [2.448, 7.41, 16.46], [7.453, 3.453, 14.825], [0.257, 9.117, 18.183], [5.31, 4.272, 14.969], [0.213, 10.398, 13.189], [8.287, 1.196, 16.187], [9.768, 0.106, 15.914], [9.944, 9.397, 14.453], [1.989, 0.288, 13.388], [6.855, 7.158, 15.975], [0.96, 4.438, 16.15], [10.063, 2.062, 17.9], [6.41, 3.832, 16.01], [4.49, 5.154, 17.734], [8.868, 7.729, 17.639], [2.059, 1.742, 14.511], [9.047, 3.558, 15.097]]}, "structure_after_r2SCAN": {"cell_angstrom": [10.5, 10.5, 29.0], "elements": "Si Si O O Si O O Si O Si Si Si O O O O Si Si O O O O Si O O O O O Si O Si O O O O O Si O Si O Si O O O O O O O O O Si O Si Si Si Si O Si O O O O O Si Si O O O O O O Si O Hf O Hf O O O O O O O O O Hf O Hf Hf O O O O O O Hf Hf O Hf Hf O O O O O O Hf Hf O Hf Hf Hf O O Hf O Hf O O Hf O Hf O O Hf Hf O Hf O O O O O O Hf O O O O Hf O Hf O O O Ti Ti Ti O O Be O Be O Ti O Ti Ti O O O O O O O O", "tags": "0110000100011010001011010101101001010110101110000001011100011110110101012221211111212112122112121111211222211121222122222222121122211122112211111111111111111111111111", "positions_angstrom": [[4.136, 7.156, 6.53], [7.199, 8.241, 12.805], [7.72, 2.867, 11.404], [8.192, 3.64, 8.848], [0.783, 10.255, 6.182], [3.46, 0.611, 9.214], [5.888, 6.121, 8.748], [2.719, 6.578, 10.972], [10.328, 5.417, 8.126], [1.398, 2.364, 6.675], [1.23, 7.497, 6.101], [8.415, 6.273, 16.723], [7.673, 7.732, 11.346], [1.045, 3.868, 6.251], [2.934, 2.671, 10.504], [9.166, 0.664, 9.047], [3.33, 0.616, 7.606], [4.938, 7.411, 9.145], [0.553, 5.074, 13.737], [4.761, 0.127, 7.067], [2.822, 9.15, 14.255], [7.762, 5.21, 17.786], [5.347, 4.935, 7.726], [3.08, 0.363, 11.847], [4.253, 4.158, 8.635], [6.52, 6.913, 13.423], [7.31, 9.97, 7.283], [1.421, 6.657, 10.01], [8.948, 6.809, 11.0], [4.71, 5.647, 6.41], [8.665, 3.68, 10.378], [0.608, 2.029, 8.056], [0.932, 1.259, 5.546], [1.055, 0.776, 10.296], [3.703, 7.352, 8.088], [3.185, 5.063, 10.952], [5.804, 9.42, 7.351], [5.642, 1.622, 12.577], [10.392, 4.42, 15.108], [8.168, 1.87, 6.901], [10.444, 1.586, 9.462], [9.794, 10.191, 6.778], [8.45, 8.744, 13.72], [6.204, 9.502, 12.835], [2.154, 6.876, 12.476], [0.265, 6.257, 5.657], [1.03, 7.616, 7.73], [5.348, 8.243, 6.283], [2.071, 10.156, 7.2], [5.714, 8.797, 8.855], [7.937, 3.423, 7.274], [10.074, 2.882, 10.368], [8.584, 0.428, 7.525], [2.636, 1.093, 10.492], [3.957, 3.877, 10.23], [0.717, 6.602, 13.207], [6.418, 3.913, 7.098], [10.377, 4.962, 6.564], [2.784, 7.264, 5.673], [4.085, 7.41, 10.556], [10.046, 6.976, 12.161], [8.696, 5.22, 10.862], [9.477, 5.645, 15.69], [0.256, 6.779, 8.895], [5.934, 6.862, 14.92], [6.543, 3.798, 13.581], [2.973, 2.084, 6.977], [9.465, 7.414, 9.587], [0.846, 8.879, 5.33], [0.521, 7.624, 14.464], [8.918, 4.305, 6.32], [6.3, 3.052, 12.153], [4.16, -0.053, 23.522], [10.78, 6.945, 22.059], [6.646, 1.696, 21.759], [8.936, 5.307, 19.551], [6.644, 5.195, 21.766], [2.402, 5.157, 18.021], [5.093, 8.188, 15.193], [7.936, 3.423, 19.532], [5.344, 3.723, 11.044], [2.785, -0.004, 19.43], [1.394, 8.693, 21.766], [10.416, 5.106, 18.155], [1.392, 5.196, 21.772], [1.058, 6.852, 18.074], [4.982, 5.545, 15.04], [2.867, 1.696, 23.151], [6.312, -0.007, 18.006], [9.408, 3.444, 23.527], [9.369, 1.701, 21.563], [4.078, 3.282, 15.415], [10.471, 0.041, 19.886], [4.122, 1.702, 21.567], [7.824, 1.736, 17.656], [10.779, 3.445, 22.056], [3.892, 1.806, 19.448], [5.328, -0.029, 19.902], [1.158, 3.481, 18.31], [9.113, 1.672, 19.433], [6.644, 8.694, 21.764], [7.285, 10.152, 16.238], [10.47, 3.29, 19.951], [4.12, 8.693, 21.57], [4.158, 3.445, 23.525], [9.366, 5.194, 21.57], [2.866, 5.194, 23.156], [4.061, 8.662, 19.494], [5.115, 6.921, 19.921], [9.233, 8.539, 19.407], [2.866, 8.694, 23.154], [1.292, 0.144, 18.103], [9.408, -0.052, 23.517], [9.407, 6.945, 23.529], [8.115, 8.694, 23.152], [10.6, 6.914, 19.916], [10.783, -0.054, 22.05], [6.967, 3.444, 23.577], [4.117, 5.194, 21.569], [8.117, 1.696, 23.147], [4.157, 6.944, 23.524], [5.532, -0.054, 22.052], [6.969, -0.053, 23.577], [1.717, 3.444, 23.583], [3.934, 5.259, 19.464], [8.115, 5.194, 23.154], [4.801, 0.574, 15.16], [6.535, 3.509, 17.955], [1.72, -0.054, 23.577], [1.717, 6.947, 23.586], [6.967, 6.946, 23.579], [2.592, 2.032, 17.632], [8.002, 10.17, 19.125], [2.69, 7.24, 19.236], [5.529, 3.445, 22.052], [9.369, 8.691, 21.569], [5.255, 3.519, 19.839], [2.679, 3.43, 19.744], [1.395, 1.697, 21.764], [5.53, 6.943, 22.053], [2.651, -0.287, 16.632], [3.332, 5.013, 16.212], [8.028, 7.046, 19.858], [5.224, 1.717, 17.868], [7.616, 1.463, 14.438], [3.407, 1.557, 15.866], [3.513, 8.693, 15.903], [6.101, 0.489, 13.877], [4.855, 9.074, 17.688], [2.694, 7.079, 16.346], [7.71, 3.17, 14.694], [0.613, 8.811, 18.076], [5.581, 3.982, 14.934], [0.419, 10.111, 13.109], [8.482, 0.936, 16.019], [9.961, -0.134, 15.793], [10.063, 9.17, 14.365], [2.163, 0.037, 13.38], [7.165, 6.881, 15.94], [1.248, 4.13, 16.032], [10.475, 1.756, 17.883], [6.725, 3.529, 15.935], [4.813, 4.804, 17.656], [9.239, 7.393, 17.56], [2.207, 1.446, 14.559], [9.323, 3.208, 14.971]]}, "run_times": ["melt and quench of 2 cells with the learned potential PET-MAD, 64 runs (166 atoms): 2,324 to 5,666 s each on 4 vCPUs (AMD EPYC, Intel Xeon).", "r²SCAN relaxation, 128 runs (166 atoms): 115 to 806 s each on 16 vCPUs (AMD EPYC, Intel Xeon).", "HSE06 single point, 4 runs (166 atoms): 637 to 804 s each on 16 vCPUs (AMD EPYC, Intel Xeon)."]}